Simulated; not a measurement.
{"formula": "La3Pd2Al7", "space_group": "R-3m", "property": "relaxed structure and formation energy", "method": {"name": "r²SCAN", "program": "dft", "known_error": "On alloys and other crystals with few anions or none in our tests, it missed measured formation enthalpies by 0.05 eV per atom and volumes by 1.5% on average. Its competing phases and elements may have used any of our builds. Put on one zero, their energies agreed within 0.13 meV per atom in nine of ten, but about one magnetic run in fifty ended in another state."}, "notes": ["A learned potential took the relaxation's first steps, and DFT finished it. No distortion of lower symmetry was looked for, except any that an order of spins or orbitals brings, so the crystal may be unstable against one.", "The hull is built from a list of measured and predicted phases of these elements, in the same method. Most of those were relaxed by a learned potential and then loosely by DFT, which in a few left the potential's cell as it was.", "In our tests the cohesive energies of 22 transition metals missed by 0.4 eV per atom on average, and a compound carries its elements' errors in proportion.", "The states at the Fermi level are averaged over about 0.1 eV.", "A label such as La1 counts that element's sites, in the structure's order.", "The formation energy is relative to double hcp La, fcc Pd (ferromagnetic in r²SCAN, unlike the real metal; the moments lower that metal by about 10 meV per Pd atom) and fcc Al.", "Our list of phases has no other structure of this formula, so none was compared."], "values": {"formation_energy_eV_per_atom": -0.715, "energy_above_hull_meV_per_atom": 0, "cohesive_energy_eV_per_atom": 4.48, "band_gap_eV": 0.0, "states_at_fermi_level_per_eV_per_atom": 0.44, "unenhanced_sommerfeld_coefficient_mJ_per_K2_per_mol_of_atoms": 1.03, "density_g_per_cm3": 5.53, "volume_Å3_per_atom": 20.46, "magnetic_order": "none", "dimensions_of_bonding": 3, "is_polar": false, "nearest_neighbours_Å": {"Pd–Al": 2.58, "Al–Al": 2.76, "La–Pd": 3.26, "La–Al": 3.31}, "neighbours": {"La1": "6 Pd at 3.26 Å, 12 Al at 3.49 Å and 2 La at 3.88 Å", "La2": "12 Al (3 at 3.31, 6 at 3.36 and 3 at 3.37 Å) and 4 La (3 at 3.45 and 1 at 3.88 Å)", "Pd": "6 Al (3 at 2.58 and 3 at 2.68 Å), 3 La at 3.26 Å and 3 Pd at 3.26 Å", "Al1": "6 Al at 2.91 Å and 6 La at 3.31 Å [icosahedron]", "Al2": "2 Pd at 2.58 and 2.68 Å, 5 Al (2 at 2.76, 2 at 2.88 and 1 at 2.91 Å) and 5 La (2 at 3.36, 1 at 3.37 and 2 at 3.49 Å) [icosahedron]"}, "lowest_mixture_of_other_formulas": [{"formula": "LaAl2", "space_group": "Fd-3m", "share_of_atoms": 0.5, "formation_energy_eV_per_atom": -0.541, "structure_is_from": "the Materials Project"}, {"formula": "LaPd2Al3", "space_group": "P6/mmm", "share_of_atoms": 0.5, "formation_energy_eV_per_atom": -0.877, "structure_is_from": "the Materials Project"}], "energy_above_that_mixture_meV_per_atom": -6}, "structure": {"cell": {"a": 5.641, "c": 26.725}, "sites": [["La", "3a", 0, 0, 0], ["La", "6c", 0, 0, 0.1453], ["Pd", "6c", 0, 0, 0.3365], ["Al", "3b", 0, 0, 0.5], ["Al", "18h", 0.1633, 0.8367, 0.2561]], "relaxed_in": "r²SCAN", "before_relaxation": {"source": "a calculated one from the Alexandria database", "space_group": "R-3m", "cell": {"a": 5.664, "c": 26.755}, "sites": [["La", "3a", 0, 0, 0], ["La", "6c", 0, 0, 0.1451], ["Pd", "6c", 0, 0, 0.3368], ["Al", "3b", 0, 0, 0.5], ["Al", "18h", 0.1628, 0.8372, 0.2557]]}}, "notes_on_the_results": {"notes": ["The relaxed crystal is itself among the listed phases, one from Alexandria.", "No lower state came from starting with parallel or opposed spins."]}, "run_times": {"relaxation_and_ground_state": ["The learned potential PET-MAD, first guess at the structure, which DFT may not use (12 atoms): 17 s on 4 vCPUs (AMD EPYC).", "r²SCAN single point, 9 runs (12 atoms): from 6 s (200 k-points, light settings) to 18 s (196 k-points, spin-polarised, light settings) on 4 vCPUs (AMD EPYC), summing to 1.8 min.", "r²SCAN single point, 3 runs (24 atoms, spin-polarised, light settings): from 10 s (98 k-points) to 20 s (100 k-points) on 16 vCPUs (AMD EPYC), summing to 44 s.", "r²SCAN relaxation, 2 runs (12 atoms): 10 s (196 k-points, 5 steps) and 15 s (392 k-points, 4 steps) on 16 vCPUs (AMD EPYC).", "r²SCAN single point with band energies (12 atoms, 196 k-points, bands at 98 k-points): 8 s on 16 vCPUs (AMD EPYC).", "Together these used 29 vCPU-minutes."]}}